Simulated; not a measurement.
{"formula": "Na4CaH6", "space_group": "Cmcm", "property": "band gap", "method": {"name": "HSE06, without phonons or spin–orbit coupling, but for the values that name the coupling", "program": "dft", "known_error": "In our tests on crystals other than halides to which it gave 4 to 6 eV, HSE06 missed 14 measured band gaps by 0.4 eV on average, nearly always too narrow, and 28 edges of absorption by as much, either way."}, "notes": ["HSE06's band edges were sought on its k-mesh, at points where the ground state's bands lie at or near their edges, and where its own levels pointed to a narrower gap. So a place that symmetry doesn't fix is usually taken from those bands, and is only rough.", "Coordinates of k are in the reciprocal axes of the conventional cell."], "structure": {"cell": {"a": 3.335, "b": 11.091, "c": 16.223}, "sites": [["Na", "8f", 0, 0.0932, 0.1336], ["Na", "8f", 0, 0.3619, 0.0446], ["Ca", "4c", 0, 0.8338, 0.25], ["H", "4a", 0, 0, 0], ["H", "4c", 0, 0.1985, 0.25], ["H", "8f", 0, 0.2697, 0.594], ["H", "8f", 0, 0.4385, 0.1716]], "relaxed_in": "r²SCAN", "starting_structure": "a calculated one from the Alexandria database"}, "values": {"band_gap_eV": 4.14, "gap_type": "indirect", "valence_top_at": "near k = (0.31, 0, 0.08)", "conduction_bottom_at": "Γ", "least_direct_gap_eV": 4.34, "least_direct_gap_at": "near k = (0, 0, 0.18)", "band_gap_with_spin_orbit_eV": 4.14}, "ground_state": {"method": "r²SCAN", "program": "dft", "energy_above_hull_meV_per_atom": 36, "band_gap_eV": 3.54, "magnetic_order": "none"}, "notes_on_the_results": {"notes": ["Spin–orbit coupling doesn't change the gap in r²SCAN on this structure, and so is taken not to change HSE06's."]}, "run_times": {"this_property": ["HSE06 single point with band energies (22 atoms, 20 k-points, bands at 5 k-points): 35 s on 16 vCPUs (Intel Xeon).", "r²SCAN+SOC single point with band energies (22 atoms, 40 k-points, with a search for the band edges over many further k-points): 17 s on 16 vCPUs (Intel Xeon).", "Together these used 14 vCPU-minutes.", "Of these, the runs added for a study of the band edges with spin–orbit coupling (methods run: r²SCAN+SOC) used 4.5 vCPU-minutes.", "A calculation may also rest on runs that weren't added for it."]}}